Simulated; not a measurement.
{"formula": "LiMg2RuH7", "space_group": "P6_3/mmc", "property": "effective masses", "method": {"name": "r²SCAN without spin–orbit coupling or phonons, as the bare bands' conductivity masses, averaged over each edge's carriers at 300 K", "program": "The DFT code and BoltzTraP2 26.3.1"}, "notes": ["A carrier's mass is the harmonic mean over directions.", "The distance to the next band is the least at one k-point, among the states within 0.1 eV of the edge.", "The remaining notes are on the crystal's structure and ground state.", "The gap in r²SCAN is typically 20 to 30% too narrow, by our tests."], "caution": "Some of these results are doubtful; see the notes after them.", "values": {"electron_mass_mₑ": 0.79, "electron_masses_by_direction_mₑ": {"in the ab plane": 0.67, "along c": 1.2}, "electron_density_of_states_mass_mₑ": 1.8, "effective_density_of_conduction_states_at_300_K_per_cm3": 6e+19, "conduction_bottom_at": "M", "distance_to_the_next_conduction_band_eV": 0.47, "hole_mass_mₑ": 5.9, "hole_masses_by_direction_mₑ": {"in the ab plane": 6.4, "along c": 5.1}, "hole_density_of_states_mass_mₑ": 10, "effective_density_of_valence_states_at_300_K_per_cm3": 8.2e+20, "valence_top_at": "M", "distance_to_the_next_valence_band_eV": 0.0}, "structure": {"cell": {"a": 4.676, "c": 10.605}, "sites": [["Li", "2b", 0, 0, 0.25], ["Mg", "4f", "1/3", "2/3", 0.0755], ["Ru", "2a", 0, 0, 0], ["H", "2c", "1/3", "2/3", 0.25], ["H", "12k", 0.1658, 0.3316, 0.5951]], "relaxed_in": "r²SCAN", "starting_structure": "a measured one, of the deuterated compound, from the Crystallography Open Database"}, "ground_state": {"method": "r²SCAN", "program": "dft", "energy_above_hull_meV_per_atom": 0, "magnetic_order": "none"}, "notes_on_the_results": {"on_the_method": {"known_error": "We have no test on bands as narrow as its holes', whose masses depend strongly on the functional, and whose real carriers often hop as small polarons."}}, "run_times": {"this_property": ["r²SCAN single point with band energies (22 atoms, 75 k-points, bands at 36 k-points): 8 s on 4 vCPUs (AMD EPYC).", "r²SCAN single point with band energies, 5 runs (22 atoms, 75 k-points): from 7 s (bands at 47 k-points) to 12 s (bands at 320 k-points) on 16 vCPUs (AMD EPYC), summing to 44 s.", "BoltzTraP2, band interpolation and Boltzmann transport (22 atoms, 8 bands, 400 irreducible k-points): 26 s on 4 vCPUs (Intel Xeon).", "Together these used 14 vCPU-minutes."]}}